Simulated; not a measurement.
{"formula": "Sn4SbTe5", "space_group": "I4/m", "property": "plasma frequency and Fermi velocity", "method": {"name": "r²SCAN+rVV10", "program": "The DFT code and BoltzTraP2 26.3.1", "known_error": "In our tests on 28 metals, its plasma frequencies missed the measured ones by 13% in the median and were mostly too high, most of all in the magnets Fe and FeSn, at 1.7 and 2.6 times the measured."}, "notes": ["BoltzTraP2 interpolated the bands from 5764 irreducible k-points. The sums over the Fermi surface are at 300 K, without spin–orbit coupling. The plasma frequency is Drude's, unscreened. All electrons are taken to have one mean free path λ, which isn't calculated. Correlations that make electrons heavier are left out."], "structure": {"cell": {"a": 9.959, "c": 6.342}, "sites": [["Sn", "8h", 0.1998, 0.4007, 0], ["Sb", "2a", 0, 0, 0], ["Te", "2b", 0, 0, 0.5], ["Te", "8h", 0.0989, 0.7024, 0]], "relaxed_in": "r²SCAN+rVV10", "starting_structure": "a calculated one from the Alexandria database"}, "values": {"plasma_frequency_eV": 3.89, "rms_fermi_velocity_1e5_m_per_s": 6.32, "resistivity_times_mean_free_path_1e-16_ohm_m2": 22.9, "lowest_plasma_frequency_eV": 3.85, "highest_plasma_frequency_eV": 3.91, "resistivity_times_mean_free_path_along_best_axis_1e-16_ohm_m2": 21.1, "resistivity_times_mean_free_path_along_worst_axis_1e-16_ohm_m2": 27.6}, "ground_state": {"method": "r²SCAN+rVV10", "program": "dft", "energy_above_hull_meV_per_atom": 53, "magnetic_order": "none"}, "notes_on_the_results": {"notes": ["The plasma frequency is 3.91 eV in the ab plane and 3.85 along c, with a root mean square of 3.89. On their own k-mesh, these sums have 0.46 states per eV and atom at the Fermi level.", "The resistivity times λ is 21.1 × 10⁻¹⁶ Ω m² in the ab plane and 27.6 along c, with a harmonic mean of 22.9."]}, "run_times": {"this_property": ["r²SCAN+rVV10 single point with band energies, 13 runs (10 atoms, 160 k-points): from 10 s (bands at 42 k-points) to 94 s (bands at 1,921 k-points) on 16 vCPUs (AMD EPYC), summing to 9.3 min.", "BoltzTraP2, band interpolation and Boltzmann transport, 5 runs (10 atoms, 5 bands): from 8 s (42 irreducible k-points) to 28 s (1,998 irreducible k-points) on 4 vCPUs (AMD EPYC), summing to 76 s.", "BoltzTraP2, band interpolation and Boltzmann transport (10 atoms, 5 bands, 5,764 irreducible k-points): 2.2 min on 32 vCPUs (AMD EPYC).", "Together these used 3.7 vCPU-hours."]}}